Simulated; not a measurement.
{"formula": "HfZrO4", "space_group": "Cmmm", "property": "a dopant's or impurity's charge states, levels and formation energy", "of": {"defect": "interstitial H"}, "series": ["Guests between the atoms in HfZrO4 (Cmmm)", "H between the atoms in different crystals"], "results": {"r²SCAN": {"method": {"name": "r²SCAN supercell at one k-point, searched from several starting structures in PBEsol, corrected for its size, and set against HSE06's band edges, with the energies of the states that are stable or nearly so from a larger supercell of 144 atoms", "program": "VASP 6.6.1 for the supercells and the alignment of the band edges, and our DFT code for the host's permittivities, gap in HSE06 and competing phases, with our own scripts for the search, the relaxations and the size correction", "known_error": "As it's run here, 10 levels of interstitial hydrogen were 0.07 eV from measured ones on average, or 25% of their mean depth, and mostly too deep. The tests of the method as it's run here weren't blind: the calculation, and our rules for which values count, were refined after results on those cases had been seen, though nothing was fitted to them. With earlier builds and no larger supercell, a blind test passed our mark on hydrogen in eight semiconductors, whose depths were 0.07 eV from measured ones on average (17% of the mean depth). In wide gaps hydrogen came out deep where a shallow state is also seen. Formation energies were checked only for 8 interstitial 3d metals in Si, and were 0.43 eV (16%) from measured ones on average, and mostly too low.", "formation_energies": "They are VASP's, all lowered by 0.04 eV, which is our DFT code's difference from it on single points at a charge of +1, each with its own elements. That is because VASP's PAW files here are lighter. At a charge of −5 the shifted energy still lies about 0.11 eV below our DFT code's."}, "values": {"host_band_gap_in_HSE06_eV": 5.3, "stable_charges": [1, -1], "further_charges_may_be_stable": true, "transition_levels": [{"charges": "+1/-1", "above_valence_band_eV": 3.97, "below_conduction_band_eV": 1.33}], "formation_energy_with_fermi_level_at_valence_band_top_eV": {"+1": -1.99, "-1": 5.95}, "formation_energy_with_fermi_level_in_mid_gap_eV": 0.66, "growth_for_these_energies": {"favours_the_defect": "most", "chemical_potentials_from_elements_at_0_K_eV": {"H": -0.71}, "in_equilibrium_with": ["H₂ gas at 1000 K and 1 bar"]}}, "bader_charges": {"method": "Bader's partition of r²SCAN's density in our DFT code, on VASP's structures and spins, in units of e. They are usually much smaller than formal charges.", "by_the_cell's_charge": {"+1": {"guest": 0.59, "nearest_neighbours": [{"element": "O", "count": 1, "mean_charge": -1.34, "in_the_perfect_crystal": -1.37}]}, "−1": {"guest": -0.52, "nearest_neighbours": [{"element": "Hf", "count": 1, "mean_charge": 2.67, "in_the_perfect_crystal": 2.75}, {"element": "Zr", "count": 2, "mean_charge": 2.66, "in_the_perfect_crystal": 2.71}, {"element": "O", "count": 4, "mean_charge": -1.34, "in_the_perfect_crystal": -1.37}]}, "−2": {"guest": -0.56, "nearest_neighbours": [{"element": "Hf", "count": 1, "mean_charge": 2.64, "in_the_perfect_crystal": 2.75}, {"element": "Zr", "count": 2, "mean_charge": 2.45, "in_the_perfect_crystal": 2.71}, {"element": "O", "count": 3, "mean_charge": -1.35, "in_the_perfect_crystal": -1.37}]}, "−5": {"guest": -0.63, "nearest_neighbours": [{"element": "Hf", "count": 1, "mean_charge": 2.38, "in_the_perfect_crystal": 2.75}, {"element": "Zr", "count": 2, "mean_charge": 2.15, "in_the_perfect_crystal": 2.72}, {"element": "O", "count": 4, "mean_charge": -1.36, "in_the_perfect_crystal": -1.37}]}}}, "second_code": {"method": "Our DFT code repeated the stable states in r²SCAN as single points on VASP's structures and spins, with its own PAW files and its own energies of the elements. It then searched each for a lower electronic state, with the spin free and the atoms held. The structures, the band edges, any change in a larger supercell and any hydrogen-like estimate are taken from the first calculation, so those aren't checked.", "levels_above_valence_band": {"(+1/−1)": {"VASP_eV": 3.97, "dft_eV": 4.01, "difference_as_percent_of_the_gap": 0.7}}, "formation_energy_from_the_elements_in_mid_gap": {"VASP_eV": -0.01, "dft_eV": -0.05}, "search_by_charge": {"+1": "It found no state more than 0.05 eV lower.", "−1": "It found no state more than 0.05 eV lower.", "−2": "It found no state more than 0.05 eV lower.", "−5": "It found no state more than 0.05 eV lower."}}}, "HSE06": {"method": {"name": "HSE06 supercell at one k-point, with the atoms relaxed from where r²SCAN left them after a search in PBEsol, and corrected for its size, with r²SCAN's changes of energy in a larger supercell of 144 atoms", "program": "Our DFT code, after the semilocal runs in VASP 6.6.1, with our own scripts for the search, the relaxations and the size correction", "known_error": "As it's run here, 10 levels of interstitial hydrogen were 0.06 eV from measured ones on average, or 23% of their mean depth. The tests of the method as it's run here weren't blind: the calculation, and our rules for which values count, were refined after results on those cases had been seen, though nothing was fitted to them. With an earlier build of VASP, no larger supercell and the atoms held, a blind test passed our mark on hydrogen in eight semiconductors, whose depths were 0.09 eV from measured ones on average (20% of the mean depth). In wide gaps hydrogen came out deep where a shallow state is also seen."}, "values": {"host_band_gap_eV": 5.36, "stable_charges": [1, -1], "further_charges_may_be_stable": true, "transition_levels": [{"charges": "+1/-1", "above_valence_band_eV": 4.15, "below_conduction_band_eV": 1.2}]}}, "DD-RSH-CAM": {"method": {"name": "DD-RSH-CAM supercell at one k-point, with the atoms relaxed from where r²SCAN left them after a search in PBEsol, and corrected for its size, with r²SCAN's changes of energy in a larger supercell of 144 atoms", "program": "Our DFT code, after the semilocal runs in VASP 6.6.1, with our own scripts for the search, the relaxations and the size correction", "known_error": "As it's run here, 10 levels of interstitial hydrogen were 0.18 eV from measured ones on average, or 67% of their mean depth, and mostly too deep. We count that as a miss. The tests of the method as it's run here weren't blind: the calculation, and our rules for which values count, were refined after results on those cases had been seen, though nothing was fitted to them. With an earlier build of VASP, no larger supercell and the atoms held, a blind test passed our mark on hydrogen in eight semiconductors, whose depths were 0.13 eV from measured ones on average (29% of the mean depth). In wide gaps hydrogen came out deep where a shallow state is also seen."}, "values": {"host_band_gap_eV": 6.52, "stable_charges": [1, -1], "further_charges_may_be_stable": true, "transition_levels": [{"charges": "+1/-1", "above_valence_band_eV": 5.02, "below_conduction_band_eV": 1.5}]}}}, "agreement": "The functionals r²SCAN, HSE06 and DD-RSH-CAM agree that this defect can turn positive (a donor level) or negative (an acceptor level), and that it is stable at a charge of +1 and −1. A level counts here however deep it is, and needn't dope the crystal. Further charges may be stable in each. The one level that can be compared is (+1/−1): r²SCAN, HSE06 and DD-RSH-CAM put it 75%, 77% and 77% of the way up their gaps, and differ by 2% of the gap. These results aren't independent: the hybrids start from r²SCAN's structures and spins, or from each other's, and try no other charge, and r²SCAN takes HSE06's band edges.", "formation_energy_from_the_elements_in_mid_gap": {"about": "The guest comes from its element at 0 K, and any atom that it replaces returns to its own, so no compound limits their chemical potentials. The Fermi level is in the middle of HSE06's gap, and each method has its own lowest charge there. The elements have r²SCAN's structures and magnetic orders in each method, but for weak moments and moves worth under 0.05 eV, and any change that r²SCAN found in a larger supercell is added in each. Unless it's noted otherwise, the r²SCAN and rev-vdW-DF2 values are VASP's, shifted by our DFT code's difference from it on single points in r²SCAN. The HSE06 value comes from the same code and supercells as its levels, with no dispersion forces. The rev-vdW-DF2 value comes from single points in VASP on r²SCAN's structures and spins, at each charge within 0.5 eV of the lowest in r²SCAN. HSE06's and rev-vdW-DF2's formation energies haven't been checked against measurements.", "r²SCAN": {"program": "VASP, shifted towards our DFT code", "charge": 1, "energy_eV": -0.05}, "HSE06": {"program": "our DFT code", "charge": 1, "energy_eV": -0.15, "by_charge_with_fermi_level_at_valence_band_top_eV": {"+1": -2.83, "−1": 5.48}}, "rev-vdW-DF2": {"program": "VASP, shifted towards our DFT code", "charge": 1, "energy_eV": 0.04}, "agreement": {"on_the_sign": "too near zero to tell", "spread_eV": 0.19}}, "explaining_quantities": {"about": "These are for the first supercell, and the charges that came out stable, except those whose energy is only an estimate. Each functional relaxes from the last one's structure, and stops once it's predicted to gain under 8 meV more (16 in r²SCAN, after its first step), so distances may be a few hundredths of an Å off its own minimum, or still the last one's. One k-point can split bonds that should be equal, by as much as 6% for a soft centre in a narrow gap, and so a splitting of that size doesn't show a real distortion. A guest's move off its site may be false too. Orbitals are Kohn–Sham ones at the supercell's one k-point, which misses the band edges, and count from that functional's own valence-band top with no correction for the cell's charge, so they aren't transition levels. The nearest atoms needn't all be bonded.", "host_band_edges_on_r²SCAN's_structure_with_the_mean_potentials_aligned": {"r²SCAN": {"valence_band_top_eV": 0.0, "conduction_band_bottom_eV": 4.17}, "HSE06": {"valence_band_top_eV": -0.7, "conduction_band_bottom_eV": 4.59}}, "host_static_permittivity_in_r²SCAN_principal_values": [27.3, 30.3, 32.2], "r²SCAN": {"moments_and_shares": "within VASP's atomic spheres", "by_charge": {"+1": {"no_atom_moved_in_this_functional": true, "nearest_atoms_Å": {"O": [1.0, 2.13, 2.35, 2.36]}, "largest_move_of_a_host_atom_Å": 0.28, "the_cell's_moment_μB": 0, "highest_filled_orbital": {"eV": -0.19, "percent_on_the_guest": 0}, "lowest_empty_orbital": {"eV": 4.37, "percent_on_the_guest": 0}}, "-1": {"no_atom_moved_in_this_functional": true, "nearest_atoms_Å": {"Hf": [1.94], "Zr": [2.03, 2.03], "O": [2.07, 2.09, 2.1, 2.32]}, "largest_move_of_a_host_atom_Å": 0.48, "the_cell's_moment_μB": 0, "highest_filled_orbital": {"eV": 0.61, "percent_on_the_guest": 17}, "lowest_empty_orbital": {"eV": 4.29, "percent_on_the_guest": 0}}, "-2": {"is_settled": false, "nearest_atoms_Å": {"Hf": [1.91], "Zr": [2.06, 2.09], "O": [2.14, 2.14, 2.16]}, "largest_move_of_a_host_atom_Å": 0.61, "the_cell's_moment_μB": 1, "moment_on_the_guest_μB": 0.0, "highest_filled_orbital": {"eV": 3.82, "percent_on_the_guest": 1}, "lowest_empty_orbital": {"eV": 4.32, "percent_on_the_guest": 0}}, "-5": {"is_settled": false, "nearest_atoms_Å": {"Hf": [2.1], "Zr": [2.16, 2.29], "O": [2.3, 2.32, 2.45, 2.47]}, "largest_move_of_a_host_atom_Å": 0.6, "the_cell's_moment_μB": 0, "highest_filled_orbital": {"eV": 3.51, "percent_on_the_guest": 0}, "lowest_empty_orbital": {"eV": 4.42, "percent_on_the_guest": 0}}}}, "HSE06": {"moments_and_shares": "Hirshfeld's and Voronoi's, in our DFT code", "by_charge": {"+1": {"nearest_atoms_Å": {"O": [0.98, 2.15, 2.38, 2.38]}, "largest_move_of_a_host_atom_Å": 0.27, "the_cell's_moment_μB": 0, "highest_filled_orbital": {"eV": -0.19, "percent_on_the_guest": 0}, "lowest_empty_orbital": {"eV": 5.55, "percent_on_the_guest": 1}}, "-1": {"nearest_atoms_Å": {"Hf": [1.93], "Zr": [2.03, 2.04], "O": [2.06, 2.08, 2.09, 2.31]}, "largest_move_of_a_host_atom_Å": 0.46, "the_cell's_moment_μB": 0, "highest_filled_orbital": {"eV": 0.79, "percent_on_the_guest": 29}, "lowest_empty_orbital": {"eV": 5.46, "percent_on_the_guest": 4}}, "-2": {"is_settled": false, "nearest_atoms_Å": {"Hf": [1.95], "Zr": [2.05, 2.09], "O": [2.12, 2.15, 2.15]}, "largest_move_of_a_host_atom_Å": 0.61, "the_cell's_moment_μB": 1, "moment_on_the_guest_μB": 0.02, "highest_filled_orbital": {"eV": 4.33, "percent_on_the_guest": 7}, "lowest_empty_orbital": {"eV": 5.49, "percent_on_the_guest": 1}}, "-4": {"is_settled": false, "nearest_atoms_Å": {"Hf": [2.05], "Zr": [2.08, 2.14], "O": [2.16, 2.39, 2.43]}, "largest_move_of_a_host_atom_Å": 1.16, "the_cell's_moment_μB": 1, "moment_on_the_guest_μB": 0.02, "highest_filled_orbital": {"eV": 4.22, "percent_on_the_guest": 10}, "lowest_empty_orbital": {"eV": 5.52, "percent_on_the_guest": 1}}, "-5": {"is_settled": false, "nearest_atoms_Å": {"Hf": [2.11, 2.63], "Zr": [2.14, 2.29], "O": [2.3, 2.34, 2.44, 2.46]}, "largest_move_of_a_host_atom_Å": 0.59, "the_cell's_moment_μB": 0, "highest_filled_orbital": {"eV": 4.01, "percent_on_the_guest": 7}, "lowest_empty_orbital": {"eV": 5.52, "percent_on_the_guest": 4}}}}, "DD-RSH-CAM": {"moments_and_shares": "Hirshfeld's and Voronoi's, in our DFT code", "by_charge": {"+1": {"nearest_atoms_Å": {"O": [0.96, 2.17, 2.39, 2.39]}, "largest_move_of_a_host_atom_Å": 0.27, "the_cell's_moment_μB": 0, "highest_filled_orbital": {"eV": -0.19, "percent_on_the_guest": 0}, "lowest_empty_orbital": {"eV": 6.72, "percent_on_the_guest": 1}}, "-1": {"nearest_atoms_Å": {"Hf": [1.93], "Zr": [2.03, 2.03], "O": [2.05, 2.08, 2.08, 2.3]}, "largest_move_of_a_host_atom_Å": 0.44, "the_cell's_moment_μB": 0, "highest_filled_orbital": {"eV": 0.98, "percent_on_the_guest": 32}, "lowest_empty_orbital": {"eV": 6.63, "percent_on_the_guest": 4}}, "-2": {"is_settled": false, "nearest_atoms_Å": {"Hf": [1.95], "Zr": [2.05, 2.09], "O": [2.11, 2.13, 2.14]}, "largest_move_of_a_host_atom_Å": 0.58, "the_cell's_moment_μB": 1, "moment_on_the_guest_μB": 0.02, "highest_filled_orbital": {"eV": 4.69, "percent_on_the_guest": 7}, "lowest_empty_orbital": {"eV": 6.65, "percent_on_the_guest": 1}}, "-4": {"is_settled": false, "nearest_atoms_Å": {"Hf": [2.05], "Zr": [2.08, 2.13], "O": [2.15, 2.39, 2.42]}, "largest_move_of_a_host_atom_Å": 1.15, "the_cell's_moment_μB": 1, "moment_on_the_guest_μB": 0.02, "highest_filled_orbital": {"eV": 4.72, "percent_on_the_guest": 8}, "lowest_empty_orbital": {"eV": 6.69, "percent_on_the_guest": 1}}, "-5": {"is_settled": false, "nearest_atoms_Å": {"Hf": [2.12, 2.63], "Zr": [2.13, 2.29], "O": [2.3, 2.32, 2.44, 2.45]}, "largest_move_of_a_host_atom_Å": 0.57, "the_cell's_moment_μB": 0, "highest_filled_orbital": {"eV": 4.48, "percent_on_the_guest": 7}, "lowest_empty_orbital": {"eV": 6.69, "percent_on_the_guest": 4}}}}}, "structure": {"host": {"relaxed_in": "r²SCAN", "relaxed_by": "our DFT code", "cell": {"a": 6.855, "b": 6.871, "c": 3.238}, "sites": [["Hf", "2a", 0, 0, 0], ["Zr", "2c", 0.5, 0, 0.5], ["O", "4g", 0.3043, 0, 0], ["O", "4j", 0, 0.1935, 0.5]], "starting_structure": "a calculated one from the Materials Project"}, "defect_in_r²SCAN": {"supercell_vectors_Å": [[6.855, -6.871, 0.0], [-6.855, -6.871, 0.0], [0.0, 0.0, -9.715]], "the_16_nearest_atoms_from_the_guest_by_charge_Å": {"+1": [["O", 0.99, -0.13, 0.0], ["O", -2.05, 0.59, 0.0], ["O", -0.82, -1.52, -1.59], ["O", -0.82, -1.52, 1.6], ["Zr", 1.34, 2.12, 0.0], ["O", -0.05, 1.96, -1.59], ["O", -0.05, 1.97, 1.6], ["Hf", 1.25, -1.61, -1.68], ["Hf", 1.25, -1.61, 1.69], ["Zr", -2.23, -1.55, 0.0], ["O", 1.3, -2.81, 0.0], ["Hf", -2.14, 1.93, -1.62], ["Hf", -2.14, 1.93, 1.62], ["O", 1.25, -0.19, -3.21], ["O", 1.25, -0.19, 3.22], ["O", 2.63, 1.92, -1.61]], "-1": [["Hf", -0.46, 1.89, 0.0], ["Zr", -0.38, -1.25, -1.55], ["Zr", -0.37, -1.25, 1.55], ["O", 1.0, -1.81, 0.0], ["O", -0.61, 0.81, -1.83], ["O", -0.61, 0.81, 1.84], ["O", -1.82, -1.44, 0.0], ["O", 1.61, 2.03, 0.0], ["O", -2.53, 2.03, 0.0], ["O", 2.9, -0.05, -1.58], ["O", 2.9, -0.05, 1.59], ["Hf", 3.0, -1.43, 0.0], ["O", 0.91, -1.33, -3.23], ["O", 0.91, -1.33, 3.23], ["O", -0.44, 3.41, -1.56], ["O", -0.44, 3.42, 1.57]], "-2, not settled": [["Hf", -0.62, 1.8, -0.01], ["Zr", -0.56, -1.31, 1.49], ["Zr", -0.57, -1.32, -1.52], ["O", -0.86, 0.75, 1.81], ["O", -0.83, 0.75, -1.83], ["O", 0.84, -1.99, -0.05], ["O", 1.43, 2.03, -0.01], ["O", -2.07, -1.47, -0.04], ["Hf", 2.77, -1.47, -0.01], ["O", 2.71, -0.09, -1.6], ["O", 2.73, -0.09, 1.58], ["O", -2.72, 1.97, -0.01], ["O", 0.73, -1.38, 3.26], ["O", 0.73, -1.38, -3.26], ["O", -0.64, 3.35, 1.56], ["O", -0.64, 3.35, -1.58]], "-5, not settled": [["Hf", -1.48, -1.25, -0.8], ["Zr", 1.65, -1.27, 0.56], ["Zr", -1.44, 1.67, 0.61], ["O", 0.39, -2.0, -1.06], ["O", -2.09, -0.24, 0.99], ["O", -0.07, 2.25, -0.97], ["O", 2.19, 0.68, 0.93], ["Hf", 1.86, 1.7, -0.86], ["O", 0.43, -1.42, 2.41], ["O", -0.14, 1.82, 2.36], ["O", -1.53, -0.22, -2.64], ["Hf", -1.6, -1.59, 2.39], ["Zr", 1.83, -1.4, -2.4], ["O", -1.58, -2.84, 0.74], ["O", 1.93, 0.64, -2.67], ["Zr", -1.54, 1.81, -2.37]]}}}, "notes": {"on all the methods": ["Charges from +1 to −5 were calculated, in a supercell of 72 atoms whose images lie 9.7 Å apart. There, at one mean-value k-point, away from Γ, VASP relaxed 123 defect structures with PBEsol, and then, with r²SCAN, the best at each charge that the defect held. A relaxation stops, often at its first step in the second functional, once it is predicted to gain under 4 meV more in the first or 8 meV in the second (16 after its first step), and that gain is counted. One that runs out of steps may have up to 50 meV left. The size correction (after Kumagai and Oba) uses a static permittivity of 27 to 32 by axis. Of the structures in PBEsol, 72 began from random places, at charges of +1, −1, −2, −3, −4 and −5, and 15 of these came to no usable end. Where PBEsol left other forms near the best there, the lowest few were relaxed in r²SCAN too. Last, eleven in PBEsol began from the best structure of a nearby charge. That stage, with its finds carried to nearby charges, lowered the first supercell's own state by 0.07 eV at −5. Since the first supercell's size can decide between close structures, four more of them, at charges of −3 and −5, were relaxed in r²SCAN in a larger one too. No clearly lower state came of that.", "Only its likeliest places and some random ones were calculated, so a lower one may have been missed.", "Only the nearest neighbours are listed, so longer bonds may be left out.", "Every value leaves out spin–orbit coupling, which in r²SCAN hardly changes the host's gap.", "The host was relaxed with its symmetry kept. On a coarser k-mesh that both codes took, VASP's gap with the supercell's PAW files differs from our DFT code's in HSE06 by −0.014 eV (−0.3%), and in DD-RSH-CAM by −0.007 eV (−0.1%).", "DD-RSH-CAM's share of exact exchange comes from the electronic permittivity in r²SCAN, and wasn't made self-consistent. Fitted to the screening in the random-phase approximation on r²SCAN's bands, its inverse range is 1.44 Å⁻¹.", "The search can still miss a lower structure. In 91 settled defects of a random sample, twelve further random starting structures at each charge that they held lowered the least energy at some Fermi level by over 0.1 eV in 11, in r²SCAN's first supercell. The median of those falls was 0.4 eV (17% of the gap), and the largest 1.9 eV. Counting unstable charges too, 27 of 424 states fell by over 0.1 eV. This record's values include no such further random structures.", "At a charge of −5, the stage with random starts replaced the search's earlier state, for a gain of under 0.5 eV. That earlier state may not have gone on to any larger supercell or hybrid, where it could be the lower. ", "To scale any error here, 0.1 eV is 1.9% of this crystal's gap in HSE06. The tests and other runs of ours that the methods' notes cite mostly used earlier builds of the programs."], "on r²SCAN": ["Aligned by the mean electrostatic potential, HSE06's valence-band top lies 0.70 eV below r²SCAN's, and its conduction-band bottom 0.42 eV above r²SCAN's, whose gap is 4.17 eV with the supercell's settings. Unless it is said below, a deep level stays put while those edges move, so its depth changes by that edge's shift.", "With r²SCAN, VASP also relaxed the states that are stable or nearly so in a larger supercell, of 144 atoms whose images lie 13.7 Å apart, and corrected them likewise. That changed their energies by −0.01 eV at +1, −0.01 eV at 0, −0.03 eV at −1, −0.06 eV at −2, +0.14 eV at −3, +0.14 eV at −4 and +0.14 eV at −5. The results include those changes, while the structures and the relaxation that follows a capture are the first cell's. Any other charge takes the change of the nearest one that was repeated. Counting from the valence-band top, the first cell alone gave (+1/−1) at 3.98 eV; (−1/−2) at 4.95 eV; (−2/−3) at 5.02 eV; (−3/−5) at 5.21 eV. Not all of that is settled.", "The level (+1/−1) takes more than one electron at once (negative U), and there the charge 0 lies 0.82 eV higher with its electron self-trapped (and its self-interaction taken out).", "At a charge of +1, it has 1 O at 1.00 Å. At a charge of −1, it has 1 Hf at 1.94 Å, 2 Zr at 2.03 Å and 4 O at 2.07 to 2.32 Å. At a charge of −2, with one unpaired electron and 76% of the atoms' spin on two Zr, it has 1 Hf at 1.91 Å, 2 Zr at 2.06 to 2.09 Å and 3 O at 2.15 Å. At a charge of −5, it has 1 Hf at 2.10 Å, 2 Zr at 2.16 to 2.29 Å and 4 O at 2.30 to 2.47 Å.", "At a charge of −3 it or the atoms near it can rearrange, but the best such structure that was found misses being stable by 0.01 eV where it comes nearest: it has 2 Hf at 2.03 to 2.47 Å, 4 O at 2.19 to 2.46 Å and 2 Zr at 2.24 to 2.30 Å, and one O atom has moved 1.0 Å away from it.", "The following capture's numbers are only for information, and aren't settled, since the energy of one of its two charges isn't. At a charge of −2 the defect can capture a hole from the valence-band top, which frees 4.92 eV. The atoms then move, by 1.6 amu^½ Å in mass-weighted distance, and give 0.81 eV to phonons, so the emission peaks at 4.11 eV. Of that relaxation, 0.33 eV is the correction for the cell's size, mostly for the ions' polarisation beyond it. The motion and its forces are only those within the cell. By the forces that set off that motion, the phonons' mean energy is 88 meV, and so the Huang–Rhys factor is 9.3. That makes the band 0.63 eV wide at half its height in the cold, and 0.65 eV at 300 K. The two states' parabolas cross 5.2 eV up, which is the classical barrier to capture without light. Any error in HSE06's gap passes into these energies.", "At a charge of −5 the correction for the cell's size is 1.1 eV. It takes the charge as a point, and hasn't been tested here at so high a charge, so what rests on that state is less sure than usual.", "A charge more negative than −1 would be unusual for this defect, and isn't counted. Its last electrons may be trapped on the host's atoms beside it. Whether a charge more negative than −1 is stable isn't known, since that turns on an energy that this method can't give.", "These numbers aren't settled, and are only for information. With the Fermi level at the valence-band top, the formation energy came out at 10.87 eV at a charge of −2, 16.09 eV at −3, 21.31 eV at −4 and 26.51 eV at −5. Counted from the valence-band top, the runs put the level (−1/−2) at 4.92 eV and the level (−2/−5) at 5.21 eV.", "With the Fermi level at the valence-band top, the formation energy is 2.80 eV at a charge of 0. By these runs that charge is never stable.", "H₂ is taken as no richer than at 1000 K and 1 bar, and all else is at 0 K. With the Fermi level less than 1.99 eV above the valence-band top its energy is below zero, so it would form until it had pushed the Fermi level back.", "HSE06 often makes so wide a gap too narrow, by a few tenths of an eV or, in the widest, by over 2 eV, so levels may lie further from one edge or both than is given, and one just inside the true gap may be missed. The edges' error also passes into the formation energies of charged states, and of those with a shallow or localised carrier.", "The chemical potentials rest on energies at 0 K in r²SCAN, by our DFT code, of the elements, the host and any competing phases, each relaxed within its symmetry and searched for lower magnetic states in small cells. Those phases were picked from lists of known and predicted crystals by earlier calculations and learned potentials' estimates, so one may have been missed. Unmeasured cells that seem to be only the host with a little of the guest weren't counted.", "Between the charges −1 and −2 this H's Bader charge changes by only 0.04 e, so the carriers that make that difference probably lie mostly on the host's atoms.", "Between the charges −2 and −5 this H's Bader charge changes by only 0.07 e, so the carriers that make that difference probably lie mostly on the host's atoms."], "on HSE06": ["Our DFT code then relaxed the perfect cell and nine of the defect's structures in HSE06, on the same lattice. The perfect cell's atoms moved by up to 0.01 Å, which gained 0.09 eV, and the defect's structures were given the same moves beforehand. The valence-band top and the gap of 5.36 eV are HSE06's by our DFT code for the crystal's own cell, whose atoms were relaxed likewise, but on a k-mesh and with its symmetry kept. That widened the gap by 0.06 eV.", "The study in r²SCAN has these doubts. A charge more negative than −1 would be unusual for this defect, and isn't counted. Its last electrons may be trapped on the host's atoms beside it. Whether a charge more negative than −1 is stable isn't known, since that turns on an energy that this method can't give. The hybrid started only from its structures, so a level beside a charge of −2 isn't settled here either.", "At each structure's end our DFT code searched for a lower electronic state, with the net spin free. The atoms were held in that search, so it can miss a state that is lower only once they have moved. For the states that count it found none more than 0.03 eV lower.", "With r²SCAN, VASP also relaxed the states that are stable or nearly so in a larger supercell, of 144 atoms whose images lie 13.7 Å apart, and corrected them likewise. That changed their energies by −0.01 eV at +1, −0.01 eV at 0, −0.03 eV at −1, −0.06 eV at −2, +0.14 eV at −3, +0.14 eV at −4 and +0.14 eV at −5. HSE06 wasn't run in that cell, and its energies at those charges are given the same changes. Any other charge takes the change of the nearest one that was repeated.", "As the Fermi level rises through the gap, the defect's charge seems to go from +1 to −1, then −2, then −4, then −5. (+1/−1) lies 4.15 eV above the valence-band top and 1.20 eV below the conduction-band bottom. It takes more than one electron at once (negative U), and there the charge 0 lies 1.04 eV higher. (−1/−2) isn't settled, and came out 5.10 eV above the valence-band top and 0.26 eV below the conduction-band bottom. (−2/−4) isn't settled, and came out 5.33 eV above the valence-band top and 0.03 eV below the conduction-band bottom. It takes more than one electron at once, but there the charge −3 lies 0.01 eV higher, so near that a negative U isn't shown. (−4/−5) isn't settled, and came out 5.34 eV above the valence-band top and 0.01 eV below the conduction-band bottom.", "Counting from the valence-band top, the study from r²SCAN's energies, in HSE06's gap of 5.30 eV on r²SCAN's structure, has (+1/−1) at 3.97 eV; (−1/−2) at 4.92 eV; (−2/−5) at 5.21 eV. Not all of that study's levels are settled.", "At a charge of +1, it has 1 O at 0.98 Å. At a charge of −1, it has 1 Hf at 1.93 Å, 2 Zr at 2.03 Å and 4 O at 2.06 to 2.31 Å. At a charge of −2, with one unpaired electron and 68% of the atoms' spin on two Zr, it has 1 Hf at 1.95 Å, 2 Zr at 2.05 to 2.09 Å and 3 O at 2.12 to 2.15 Å. At a charge of −4, with one unpaired electron and 61% of the atoms' spin on one Zr and one Hf, it has 1 Hf at 2.05 Å, 2 Zr at 2.08 to 2.14 Å and 3 O at 2.16 to 2.43 Å, and one O atom has moved 1.2 Å away from it. At a charge of −5, it has 1 Hf at 2.11 Å, 2 Zr at 2.14 to 2.29 Å and 4 O at 2.30 to 2.46 Å.", "At a charge of −3 it can rearrange, but the best such structure that was found misses being stable by 0.01 eV where it comes nearest: it has 2 Hf at 2.05 to 2.45 Å, 4 O at 2.20 to 2.44 Å and 2 Zr at 2.26 to 2.29 Å, and one O atom has moved 1.0 Å away from it.", "The defect's own relaxation in HSE06 gained 0.02 eV at +1, 0.01 eV at 0, 0.00 eV at −1, 0.02 eV at −2, 0.02 eV at −3, 0.06 eV at −4 and 0.02 eV at −5.", "From H₂ gas at 1000 K and 1 bar, whatever else that would form, H⁺ costs −2.12 eV with the Fermi level at the valence-band top.", "The following capture's numbers are only for information, and aren't settled, since one of its two states isn't counted as stable. At a charge of −2 the defect can capture a hole from the valence-band top, which frees 5.10 eV. The atoms then move, by 1.7 amu^½ Å in mass-weighted distance, and give 0.88 eV to phonons, so the emission peaks at 4.22 eV. Of that relaxation, 0.35 eV is the correction for the cell's size, mostly for the ions' polarisation beyond it. The motion and its forces are only those within the cell. By the forces that set off that motion, the phonons' mean energy is 81 meV, and so the Huang–Rhys factor is 11. That makes the band 0.63 eV wide at half its height in the cold, and 0.66 eV at 300 K. The two states' parabolas cross 5.0 eV up, which is the classical barrier to capture without light. Any error in HSE06's gap passes into these energies.", "That near the conduction-band bottom, and at so high a charge, (−1/−2), (−2/−4) and (−4/−5) may not lie in the gap at all, given the error of the correction for the cell's size. At a charge of −5 the correction for the cell's size is 1.2 eV. It takes the charge as a point, and hasn't been tested here at so high a charge, so what rests on that state is less sure than usual.", "HSE06 often makes so wide a gap too narrow, by a few tenths of an eV or, in the widest, by over 2 eV, so levels may lie further from one edge or both than is given, and one just inside the true gap may be missed."], "on DD-RSH-CAM": ["Our DFT code then relaxed the perfect cell and nine of the defect's structures in DD-RSH-CAM, on the same lattice. The perfect cell's atoms moved by up to 0.02 Å, which gained 0.13 eV, and the defect's structures were given the same moves beforehand. The valence-band top and the gap of 6.52 eV are DD-RSH-CAM's by our DFT code for the crystal's own cell, whose atoms were relaxed likewise, but on a k-mesh and with its symmetry kept. That widened the gap by 0.09 eV. DD-RSH-CAM's share of exact exchange falls from 100% at short range to 22% at long range, which is the inverse of the crystal's electronic permittivity, and is half way between at 0.3 Å. Where a band edge is made of d levels whose shell isn't full, DD-RSH-CAM's gap can be far too wide: by 1 to 3 eV in the monoxides from MnO to NiO (Liu et al., 2020, J. Phys.: Condens. Matter 32, 015502). In our tests it is 0.7 eV too wide in TiO₂, whose shell is empty, and in LiCoO₂, whose cobalt has no moment, it is 6.5 eV where HSE06 gives 4.2.", "The study in r²SCAN has these doubts. A charge more negative than −1 would be unusual for this defect, and isn't counted. Its last electrons may be trapped on the host's atoms beside it. Whether a charge more negative than −1 is stable isn't known, since that turns on an energy that this method can't give. The hybrid started only from its structures, so a level beside a charge of −2 isn't settled here either.", "At each structure's end our DFT code searched for a lower electronic state, with the net spin free. The atoms were held in that search, so it can miss a state that is lower only once they have moved. For the states that count it found none more than 0.03 eV lower.", "With r²SCAN, VASP also relaxed the states that are stable or nearly so in a larger supercell, of 144 atoms whose images lie 13.7 Å apart, and corrected them likewise. That changed their energies by −0.01 eV at +1, −0.01 eV at 0, −0.03 eV at −1, −0.06 eV at −2, +0.14 eV at −3, +0.14 eV at −4 and +0.14 eV at −5. DD-RSH-CAM wasn't run in that cell, and its energies at those charges are given the same changes. Any other charge takes the change of the nearest one that was repeated.", "As the Fermi level rises through the gap, the defect's charge seems to go from +1 to −1, then −2, then −4, then −5. (+1/−1) lies 5.02 eV above the valence-band top and 1.50 eV below the conduction-band bottom. It takes more than one electron at once (negative U), and there the charge 0 lies 0.95 eV higher. (−1/−2) isn't settled, and came out 5.89 eV above the valence-band top and 0.63 eV below the conduction-band bottom. (−2/−4) isn't settled, and came out 6.19 eV above the valence-band top and 0.33 eV below the conduction-band bottom. It takes more than one electron at once, but there the charge −3 lies 0.07 eV higher, so near that a negative U isn't shown. (−4/−5) isn't settled, and came out 6.23 eV above the valence-band top and 0.29 eV below the conduction-band bottom.", "Counting from the valence-band top, the study from r²SCAN's energies, in HSE06's gap of 5.3 eV, has (+1/−1) at 3.97 eV; (−1/−2) at 4.92 eV; (−2/−5) at 5.21 eV. That puts (+1/−1) 1.33 eV, (−1/−2) 0.38 eV and (−2/−5) 0.09 eV below HSE06's conduction-band bottom. Not all of that study's levels are settled.", "At a charge of +1, it has 1 O at 0.96 Å. At a charge of −1, it has 1 Hf at 1.93 Å, 2 Zr at 2.03 Å and 4 O at 2.05 to 2.30 Å. At a charge of −2, with one unpaired electron and 69% of the atoms' spin on two Zr, it has 1 Hf at 1.95 Å, 2 Zr at 2.05 to 2.09 Å and 3 O at 2.11 to 2.14 Å. At a charge of −4, with one unpaired electron and 46% of the atoms' spin on one Zr, it has 1 Hf at 2.05 Å, 2 Zr at 2.08 to 2.13 Å and 3 O at 2.15 to 2.42 Å, and one O atom has moved 1.2 Å away from it. At a charge of −5, it has 1 Hf at 2.12 Å, 2 Zr at 2.13 to 2.29 Å and 4 O at 2.30 to 2.45 Å.", "At a charge of −3 it can rearrange, but the best such structure that was found misses being stable by 0.07 eV where it comes nearest: it has 2 Hf at 2.04 to 2.43 Å, 4 O at 2.16 to 2.47 Å and 2 Zr at 2.29 Å, and one O atom has moved 1.0 Å away from it.", "The defect's own relaxation in DD-RSH-CAM gained 0.03 eV at +1, 0.03 eV at 0, 0.02 eV at −1, 0.04 eV at −2, 0.05 eV at −3, 0.10 eV at −4 and 0.04 eV at −5.", "From H₂ gas at 1000 K and 1 bar, whatever else that would form, H⁺ costs −3.01 eV with the Fermi level at the valence-band top.", "The following capture's numbers are only for information, and aren't settled, since one of its two states isn't counted as stable. At a charge of −2 the defect can capture a hole from the valence-band top, which frees 5.89 eV. The atoms then move, by 1.7 amu^½ Å in mass-weighted distance, and give 0.98 eV to phonons, so the emission peaks at 4.92 eV. Of that relaxation, 0.35 eV is the correction for the cell's size, mostly for the ions' polarisation beyond it. The motion and its forces are only those within the cell. By the forces that set off that motion, the phonons' mean energy is 82 meV, and so the Huang–Rhys factor is 12. That makes the band 0.67 eV wide at half its height in the cold, and 0.70 eV at 300 K. The two states' parabolas cross 6.2 eV up, which is the classical barrier to capture without light. Any error in DD-RSH-CAM's gap passes into these energies.", "That near the conduction-band bottom, and at so high a charge, (−4/−5) may not lie in the gap at all, given the error of the correction for the cell's size. At a charge of −5 the correction for the cell's size is 1.3 eV. It takes the charge as a point, and hasn't been tested here at so high a charge, so what rests on that state is less sure than usual."]}, "run_times": ["HSE06 single point, with a search for lower states, in our DFT code, 2 runs (72 to 73 atoms): 176 to 1,116 s each on 8 vCPUs (AMD EPYC, Intel Xeon).", "HSE06 relaxation, with a search for lower states, in our DFT code, 10 runs (72 to 73 atoms): 676 to 4,699 s each on 8 vCPUs (AMD EPYC, Intel Xeon).", "HSE06 band edges of the host in our DFT code (6 atoms): 9 s on 16 vCPUs (AMD EPYC).", "HSE06 relaxation of the host's own cell in our DFT code (6 atoms): 38 s on 8 vCPUs (Intel Xeon).", "HSE06 band edges of the host in our DFT code (6 atoms): 15 s on 8 vCPUs (AMD EPYC).", "DD-RSH-CAM single point, with a search for lower states, in our DFT code, 2 runs (72 to 73 atoms): 850 to 1,884 s each on 8 vCPUs (Intel Xeon).", "DD-RSH-CAM relaxation, with a search for lower states, in our DFT code, 10 runs (72 to 73 atoms): 1,367 to 7,660 s each on 8 vCPUs (Intel Xeon).", "DD-RSH-CAM band edges of the host in our DFT code (6 atoms): 15 s on 16 vCPUs (AMD EPYC).", "DD-RSH-CAM relaxation of the host's own cell in our DFT code (6 atoms): 37 s on 8 vCPUs (AMD EPYC).", "DD-RSH-CAM band edges of the host in our DFT code (6 atoms): 45 s on 8 vCPUs (Intel Xeon).", "HSE06 single point of a reference in our DFT code (2 atoms): 5 s on 8 vCPUs (AMD EPYC).", "DD-RSH-CAM single point of a reference in our DFT code (2 atoms): 61 s on 8 vCPUs (Intel Xeon).", "r²SCAN single point, with a search for lower states, in our DFT code, 5 runs (72 to 73 atoms): 60 to 168 s each on 8 vCPUs (AMD EPYC, Intel Xeon).", "r²SCAN single point of a reference in our DFT code (2 atoms): 4 s on 8 vCPUs (AMD EPYC).", "G₀W₀ of the host in our DFT code (6 atoms): 7 s on 16 vCPUs (AMD EPYC).", "G₀W₀ of a doped supercell in our DFT code, 3 runs (73 atoms): 63 to 91 s each on 16 vCPUs (AMD EPYC)."]}